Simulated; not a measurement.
{"formula": "Hf2ZnC", "space_group": "R-3m", "property": "relaxed structure and formation energy", "method": {"name": "r²SCAN", "program": "dft", "known_error": "On alloys and other crystals with few anions or none in our tests, it missed measured formation enthalpies by 0.05 eV per atom and volumes by 1.5% on average. Its competing phases and elements may have used any of our builds. Put on one zero, their energies agreed within 0.13 meV per atom in nine of ten, but about one magnetic run in fifty ended in another state."}, "notes": ["A learned potential took the relaxation's first steps, and DFT finished it. No distortion of lower symmetry was looked for, except any that an order of spins or orbitals brings, so the crystal may be unstable against one.", "The values with spin–orbit coupling rest on a further run, with no atom moved. All the others leave it out.", "The hull is built from a list of measured and predicted phases of these elements, in the same method. Most of those were relaxed by a learned potential and then loosely by DFT, which in a few left the potential's cell as it was.", "In our tests the cohesive energies of 22 transition metals missed by 0.4 eV per atom on average, and a compound carries its elements' errors in proportion.", "The states at the Fermi level are averaged over about 0.1 eV."], "values": {"formation_energy_eV_per_atom": -0.65, "energy_above_hull_meV_per_atom": 57, "cohesive_energy_eV_per_atom": 6.1, "band_gap_eV": 0.0, "states_at_fermi_level_per_eV_per_atom": 0.44, "unenhanced_sommerfeld_coefficient_mJ_per_K2_per_mol_of_atoms": 1.03, "density_g_per_cm3": 11.27, "volume_Å3_per_atom": 16.0, "magnetic_order": "none", "formation_energy_with_spin_orbit_eV_per_atom": -0.651, "band_gap_with_spin_orbit_eV": 0.0, "states_at_fermi_level_with_spin_orbit_per_eV_per_atom": 0.44, "dimensions_of_bonding": 3, "is_polar": false, "nearest_neighbours_Å": {"Hf–C": 2.27, "Hf–Zn": 2.9}, "neighbours": {"Hf": "3 C at 2.27 Å, 3 Zn at 2.90 Å and 9 Hf (3 at 3.15 and 6 at 3.26 Å)", "Zn": "6 Hf at 2.90 Å and 6 Zn at 3.26 Å [cuboctahedron]", "C": "6 Hf at 2.27 Å [CHf₆ octahedron]"}, "lowest_mixture_of_other_formulas": [{"formula": "Hf3Zn3C", "space_group": "Fd-3m", "share_of_atoms": 0.486, "formation_energy_eV_per_atom": -0.543, "structure_is_from": "the Materials Project"}, {"formula": "Hf6C5", "space_group": "C2/m", "share_of_atoms": 0.306, "formation_energy_eV_per_atom": -1.04, "structure_is_from": "Alexandria"}, {"formula": "Hf3ZnC", "space_group": "Cmcm", "share_of_atoms": 0.208, "formation_energy_eV_per_atom": -0.602, "structure_is_from": "Alexandria"}], "energy_above_that_mixture_meV_per_atom": 57}, "structure": {"cell": {"a": 3.261, "c": 20.846}, "sites": [["Hf", "6c", 0, 0, 0.2274], ["Zn", "3a", 0, 0, 0], ["C", "3b", 0, 0, 0.5]], "relaxed_in": "r²SCAN", "before_relaxation": {"source": "a calculated one from the Alexandria database", "space_group": "R-3m", "cell": {"a": 3.271, "c": 21.113}, "sites": [["Hf", "6c", 0, 0, 0.2264], ["Zn", "3a", 0, 0, 0], ["C", "3b", 0, 0, 0.5]]}}, "notes_on_the_results": {"notes": ["Through its 3 C, Hf shares edges with 3 Hf, and corners with 9 Hf (Hf–C–Hf 92 to 180°). That count leaves out Zn.", "The formation energy is relative to hcp Hf, hcp Zn and graphite.", "Another structure of this formula, one from Alexandria in space group Cmcm, lies 41 meV per atom below the crystal. That structure has a formation energy of −0.691 eV per atom and 15.6 Å³ per atom, and is listed with 8 atoms in its primitive cell. On its own mesh of k-points, that structure's gap is zero in r²SCAN.", "No lower state came from starting with parallel spins."]}, "run_times": {"relaxation_and_ground_state": ["The learned potential PET-MAD, first guess at the structure, which DFT may not use (4 atoms): 12 s on 4 vCPUs (AMD EPYC).", "r²SCAN single point, 4 runs (4 atoms): from 7 s (196 k-points, spin-polarised) to 18 s (578 k-points, spin-polarised, light settings) on 4 vCPUs (Intel Xeon), summing to 46 s.", "r²SCAN relaxation (4 atoms, 722 k-points, 5 steps): 14 s on 4 vCPUs (Intel Xeon).", "r²SCAN relaxation (4 atoms, 3,200 k-points, 6 steps): 18 s on 16 vCPUs (Intel Xeon).", "r²SCAN single point with band energies (4 atoms, 722 k-points, bands at 319 k-points): 16 s on 4 vCPUs (Intel Xeon).", "r²SCAN single point with density of states (4 atoms, 2,700 k-points): 21 s on 4 vCPUs (Intel Xeon).", "r²SCAN+SOC single point with density of states (4 atoms, 2,700 k-points): 11 s on 16 vCPUs (AMD EPYC).", "Together these used 15 vCPU-minutes."]}}